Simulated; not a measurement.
{"step": "Ni(CH3C(CH2)CH3)Cl* → NiCl* + CH3C(CH2)CH3*", "face": "NiAl(110)", "about": "Part of a network of reactions for the thermal atomic layer deposition of NiAl on itself. The slab was cut from the crystal at rev-vdW-DF2's lattice (a = 2.881 Å), and is 6.2 Å thick, with its lowest 50% of atoms held and Al and Ni outermost. In rev-vdW-DF2 it had the lowest surface energy of 8 endings of 5 low-index faces that aren't polar, each in its smallest cell, at chemical potentials midway between those of the film's equilibria with its two neighbouring solids. In rev-vdW-DF2's tests of this slab with Cl, CO and an adatom, a finer k-mesh than the energies' moved an energy of adsorption by up to 0.02 eV (1.2%), a wider cell (where the site was the same) by 0.01 eV (1.1%), and more held layers by 0.04 eV (2.9%), where the percentages are of those energies' mean size.", "method": "Plane-wave PAW DFT in our DFT code. rev-vdW-DF2 made the structures and vibrations, from starts that learned potentials proposed, and r²SCAN+rVV10, optB88-vdW and RPBE are single points on those structures. optB88-vdW is close kin to rev-vdW-DF2, so their agreement shows little, and RPBE has no dispersion, so it binds large fragments too weakly. A star marks what is adsorbed. Each fragment is alone in its cell on a clean face, where a film that grows is crowded and rough. Energies are electronic, with no zero-point energy unless they say so. The slab is Al32Ni32, with its lowest 32 atoms held, in a cell of 0.94 nm² by 25 Å, with a dipole correction. Its k-mesh is 2×2 shifted for structures and 3×3 for energies, which are extrapolated from a Gaussian smearing of 0.2 eV. Each energy had a search for lower electronic states. rev-vdW-DF2's also tested for a magnet, and the other methods have spin only where it found one. Wavenumbers are with the slab held still, so by the reduced mass the stretch of a bond to one of its atoms is too low, by up to about half where that atom is much the lighter. Reactants and products are each at their lowest found, and apart, from runs that aren't among those timed here. Atoms count as bonded within 1.22 times the sum of their covalent radii plus 0.1 Å, and hollows of different stacking aren't told apart.", "search": "The learned potential PET-MAD began 32 scans, and refined the lowest. Another learned potential climbed from 32 copies of the lowest tops. DFT tried 2 of the lowest paths, and a lower one may exist. Moves between sites and conformers are taken to be faster than the step. One calculator jumped between all these structures, which is the likely cause of any warning on its trajectory's energy.", "known_errors": ["Against 15 barriers of small molecules on Ru, Rh, Ir and NiAl, derived from measurements (three are those of functionals that match molecular beams, one of them RPBE), the mean absolute error was 0.41 eV (46% of the mean size) in rev-vdW-DF2, 0.50 (55%) in r²SCAN+rVV10, 0.35 (39%) in optB88-vdW and 0.16 (18%) in RPBE. On average rev-vdW-DF2 put the 7 from the gas 0.56 eV (77%) too low, the 5 splittings on the surface 0.29 eV (31%) too low and the 3 recombinations 0.28 eV (22%) too high. In rev-vdW-DF2, 29 differences between them of over 0.2 eV (0.87 on average) were 58% off, and 86% had the right sign. So rev-vdW-DF2 missed our pass mark (0.2 eV and 25%, with differences under 50% off and 85% right in sign). RPBE met it. Trends between faces are barely tested. No measured case had a halogen, a precursor or a large ligand, or was on Mo or a silicide.", "In all 26 whole reactions that were checked against tabulated enthalpies (of metal halides, carbonyls and RuO₄), all four methods put the way from the gaseous precursor to the film too far uphill, by a mean 1.6 to 1.9 eV a molecule (47% to 57% of the mean size). Their spread doesn't show this error, and how it's shared among the steps is unknown.", "A random 162 steps were searched again on PET-MAD alone, about three times as hard and from another seed. In rev-vdW-DF2 its top was over 0.1 eV lower (about 14% of a typical barrier) in 24, and that much higher in 11. Only 10 of the lower ones were converged saddles that lead to the products, and those were at most 0.5 eV lower.", "As a test of the program alone, VASP made r²SCAN+rVV10 single points on the same structures for 1099 steps of smaller fragments without spin. Its barriers differed from our DFT code's by a mean 0.004 eV (0.6% of their mean size), and by at most 0.03."], "outcome": "On the lowest proposed path DFT couldn't converge this step's saddle, so the barrier is only an estimate, which may be too high or too low. The top is no stationary point: DFT relaxed it with its reacting coordinates held where PET-MAD's path was highest, and with springs on any other bond within the adsorbate that was about to part. Its distances from the slab were held too, as a first relaxation slid away from that point or was otherwise unsound. ", "reaction_energy_eV": {"rev-vdW-DF2": 0.75, "r²SCAN+rVV10": 0.87, "optB88-vdW": 0.69, "RPBE": 0.68, "range": "0.19 eV, 25% of their mean size (0.18 eV without RPBE)", "signs": "agree"}, "in_rev-vdW-DF2": {"apart": {"Ni(CH3C(CH2)CH3)Cl*": "Ni to 2 Al and 2 Ni; Cl to 1 Al", "NiCl*": "Ni to 2 Al and 2 Ni; Cl to 1 Al", "CH3C(CH2)CH3*": "no bond to the slab"}, "at_the_top": {"bonds_to_the_slab_Å": {"Ni1–Ni(s)": [2.32, 2.34], "Ni1–Al(s)": [2.34, 2.57], "C2–Al(s)": [2.38]}, "own_bonds_Å": {"C2–C5": 1.39, "C5–C6": 1.49, "C5–C10": 1.5, "Ni1–Cl14": 2.11}, "bader_charge_e": -1.05, "bader_charges_e": {"Ni1": -0.35, "C2": -0.36, "C5": -0.04, "C6": 0.0, "C10": 0.01, "Cl14": -0.57}, "work_function_eV": {"clean": 4.89, "with_it": 4.53}, "d_band_centre_of_the_bonded_atoms_when_clean_eV": -1.53, "largest_move_of_a_slab_atom_Å": 0.2, "wavenumbers_cm-1": "21i 23 29 42 95 109 115 136 147 153 164 177 216 366 379 394 457 728 784 898 912 949 1020 1038 1053 1266 1285 1345 1354 1394 1396 1416 1423 1490 2721 2858 2905 2912 2973 2975 3018 3018"}}, "run_times": ["a search for a fragment's poses with the learned potential PET-MAD (78 atoms): 534 s on 16 vCPUs (AMD EPYC).", "a search for a step's saddles with the learned potential PET-MAD (78 atoms): 1,049 s on 16 vCPUs (Intel Xeon).", "rev-vdW-DF2 search for a saddle and its ends in our DFT code, with the learned potential PET-MAD choosing the steps, 2 runs (78 atoms): 256 to 719 s each on 16 vCPUs (AMD EPYC).", "rev-vdW-DF2 relaxation of a slab in our DFT code (64 atoms): 23 s on 16 vCPUs (AMD EPYC).", "rev-vdW-DF2 single point on a slab in our DFT code, with a search for lower electronic states, 3 runs (64 to 78 atoms): 12 to 690 s each on 16 vCPUs (AMD EPYC, Intel Xeon).", "r²SCAN+rVV10 single point on a slab in our DFT code, with a search for lower electronic states, 2 runs (64 to 78 atoms): 68 to 194 s each on 16 vCPUs (AMD EPYC, Intel Xeon).", "optB88-vdW single point on a slab in our DFT code, with a search for lower electronic states, 2 runs (64 to 78 atoms): 25 to 104 s each on 16 vCPUs (AMD EPYC, Intel Xeon).", "RPBE single point on a slab in our DFT code, with a search for lower electronic states, 2 runs (64 to 78 atoms): 17 to 46 s each on 16 vCPUs (AMD EPYC, Intel Xeon).", "searches for saddles and their ends with a learned potential, and not DFT (78 atoms): 41 s on one shared H100.", "rev-vdW-DF2 relaxation of a held top in our DFT code, with the learned potential PET-MAD choosing the steps (78 atoms): 77 s on 16 vCPUs (Intel Xeon).", "rev-vdW-DF2 force constants of an adsorbate by finite differences in our DFT code, 3 runs (78 atoms): 266 to 557 s each on 16 vCPUs (AMD EPYC, Intel Xeon)."]}